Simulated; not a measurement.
{"formula": "Ba2TeO5", "space_group": "C2", "property": "Raman spectrum", "method": {"name": "harmonic modes at Γ, from force constants, Born charges and Raman tensors by perturbation theory in r²SCAN, with Placzek's formula for a powder's areas at 532 nm and 300 K, off resonance", "program": "The DFT code, with our own scripts for the modes, their symmetries and their areas", "known_error": "In our tests on 40 insulators, half of 110 measured Raman lines were met within 1.4%, and nine in ten within 7%; the line of largest area was the one that is measured strongest in 8 of 10 crystals (whose spectra we took from memory), and no efficiency was set against a measured one."}, "notes": ["Strongest means of largest area. Widths aren't calculated, and a narrow line may stand taller.", "Only a few kinds of bond are examined in naming a mode's motion, so it may also stretch others.", "Stability away from Γ wasn't calculated.", "The values leave out spin–orbit coupling.", "The remaining notes are on the crystal's structure and ground state.", "The gap in r²SCAN is typically 20 to 30% too narrow, by our tests."], "caution": "Some of these results are doubtful; see the notes after them.", "structure": {"cell": {"a": 11.067, "b": 5.206, "c": 6.698, "beta": 122.28}, "sites": [["Ba", "4c", 0.2209, 0, 0.7391], ["Te", "2a", 0, 0.9785, 0], ["O", "2a", 0, 0.6226, 0], ["O", "4c", 0.0337, 0.1015, 0.2889], ["O", "4c", 0.202, 0.0001, 0.1255]], "relaxed_in": "r²SCAN", "starting_structure": "a calculated one from the Alexandria database"}, "values": {"lines_allowed_by_symmetry": 21, "strongest_line_cm-1": 695, "strongest_line_percent_of_area": 20, "strongest_line_efficiency_1e-9_per_cm_per_sr": 86, "total_efficiency_1e-9_per_cm_per_sr": 420, "lines": [{"frequency_cm-1": 91, "symmetry": "B", "area_percent_of_strongest": 23, "kinetic_energy_and_motion": "Ba 85%"}, {"frequency_cm-1": 95, "symmetry": "A", "area_percent_of_strongest": 23, "kinetic_energy_and_motion": "Ba 61%, O 23%, Te 15%"}, {"frequency_cm-1": 111, "symmetry": "B", "area_percent_of_strongest": 10, "kinetic_energy_and_motion": "O 50%, Ba 32%, Te 17%"}, {"frequency_cm-1": 115, "symmetry": "A", "area_percent_of_strongest": 28, "kinetic_energy_and_motion": "Ba 79%"}, {"frequency_cm-1": 126, "symmetry": "A", "area_percent_of_strongest": 16, "kinetic_energy_and_motion": "Ba 85%"}, {"frequency_cm-1": 143, "symmetry": "B", "area_percent_of_strongest": 3, "kinetic_energy_and_motion": "O 40%, Ba 36%, Te 24%"}, {"frequency_cm-1": 158, "symmetry": "A", "area_percent_of_strongest": 16, "kinetic_energy_and_motion": "O 83%; turns TeO₅ groups"}, {"frequency_cm-1": 161, "symmetry": "B", "area_percent_of_strongest": 9, "kinetic_energy_and_motion": "O 42%, Ba 30%, Te 28%"}, {"frequency_cm-1": 180, "symmetry": "A", "area_percent_of_strongest": 33, "kinetic_energy_and_motion": "O 84%; bends TeO₅ groups"}, {"frequency_cm-1": 221, "symmetry": "B", "area_percent_of_strongest": 29, "kinetic_energy_and_motion": "O 98%; turns TeO₅ groups"}, {"frequency_cm-1": 239, "symmetry": "B", "area_percent_of_strongest": 2, "kinetic_energy_and_motion": "O 96%; bends TeO₅ groups"}, {"frequency_cm-1": 353, "symmetry": "A", "area_percent_of_strongest": 5, "kinetic_energy_and_motion": "O 80%, Te 20%; bends TeO₅ groups"}, {"frequency_cm-1": 373, "symmetry": "B", "area_percent_of_strongest": 3, "kinetic_energy_and_motion": "O 77%, Te 23%; bends TeO₅ groups"}, {"frequency_cm-1": 387, "symmetry": "B", "area_percent_of_strongest": 7, "kinetic_energy_and_motion": "O 85%; bends TeO₅ groups"}, {"frequency_cm-1": 418, "symmetry": "B", "area_percent_of_strongest": 15, "kinetic_energy_and_motion": "O 93%; bends TeO₅ groups"}, {"frequency_cm-1": 428, "symmetry": "A", "area_percent_of_strongest": 41, "kinetic_energy_and_motion": "O 100%; bends TeO₅ groups"}, {"frequency_cm-1": 581, "symmetry": "A", "area_percent_of_strongest": 20, "kinetic_energy_and_motion": "O 100%; stretches Te–O antisymmetrically"}, {"frequency_cm-1": 612, "symmetry": "B", "area_percent_of_strongest": 1, "kinetic_energy_and_motion": "O 87%; stretches Te–O antisymmetrically"}, {"frequency_cm-1": 692, "symmetry": "B", "area_percent_of_strongest": 28, "kinetic_energy_and_motion": "O 85%; stretches Te–O antisymmetrically"}, {"frequency_cm-1": 695, "symmetry": "A", "area_percent_of_strongest": 100, "kinetic_energy_and_motion": "O 94%; stretches Te–O"}, {"frequency_cm-1": 726, "symmetry": "A", "area_percent_of_strongest": 81, "kinetic_energy_and_motion": "O 94%; stretches Te–O"}], "optical_modes_by_where_symmetry_allows_them": {"Raman and infrared": "10A + 11B"}, "mean_electronic_permittivity": 2.98}, "ground_state": {"method": "r²SCAN", "program": "dft", "energy_above_hull_meV_per_atom": 101, "magnetic_order": "none"}, "notes_on_the_results": {"notes": ["The line at 726 cm⁻¹ is 81% as strong as the strongest, so a small error could make them change places.", "In the vibration at 695 cm⁻¹, with the largest move of an atom taken as 0.1 Å, the first-order changes of length include −0.06 to +0.10 Å for Te–O (1.85 to 1.93 Å long, and changing most at 1.88) and −0.07 to +0.01 Å for Ba–O (2.64 to 2.77 Å long, and changing most at 2.64).", "For the three strongest lines, the sites with at least 15% of the kinetic energy are: O2 (73%) in the A line at 695 cm⁻¹; O1 (81%) in the A line at 726 cm⁻¹; O2 (51%) and O3 (49%) in the A line at 428 cm⁻¹. An element's sites are numbered in the structure's order.", "Polar modes are given at their transverse frequencies, with only the Raman area that is scattered within about 15 cm⁻¹ of those. Their longitudinal and oblique waves scatter at other frequencies, up to 753 cm⁻¹, and are left out of the lines, the total and the shares.", "The remaining notes are on the crystal's structure and ground state.", "Another structure of this formula, one from OQMD in space group C2/c, lies 63 meV per atom below the crystal."]}, "run_times": {"this_property": ["r²SCAN DFPT Γ-point phonons, permittivity and Born charges with their ground state (8 atoms, 60 k-points, further k-points of its own for the field's response): 22 s on 16 vCPUs (Intel Xeon).", "r²SCAN DFPT Raman tensors and χ⁽²⁾ with their ground state (8 atoms, 3×3×3 k-mesh, 4×4×4 k-mesh for the density and further k-points of its own for the field's response): 58 s on 16 vCPUs (Intel Xeon).", "Together these used 21 vCPU-minutes."]}}